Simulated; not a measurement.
{"formula": "Hf2ZrC3", "space_group": "Pnma", "property": "orbital make-up of the electronic states", "method": {"name": "r²SCAN, with Löwdin's projections of the states", "program": "our DFT code", "known_error": "In our tests on 61 crystals, our DFT code and VASP agreed within 0.05 eV on a centre and 1 point on a share nine times in ten, but another choice of orbitals often changes a share by 10 to 60% of itself, and typically moves a centre by 0.1 eV, or by 0.3 for an early metal's d and 0.7 for a metal's p."}, "notes": ["Our DFT code projects the states on free atoms' orbitals, made orthogonal by Löwdin's method, and our own script averages over energy, so counts and shares are approximate.", "A shell's centre is the mean energy of the middle 80% of its filled states, over all its element's atoms, and its marks are the means around their 10% and 90% points. Its count includes its share of the bonds, so a formally empty shell has one too.", "Energies are from the Fermi level, and states are counted down to −17 eV. A shell may have gaps between its marks, so its centre is a mean and needn't be a level. Weight in a distant band can pull a mark far out, and the centre too.", "Densities of states are of both spins, and are converged to about 5%, except beside narrow peaks and in dips. Those at the Fermi level are averaged over about 0.1 eV, so beside a steep edge they take in its tail.", "The rest of the states lies in shells that aren't named, such as most elements' outer s, or in no orbital, as between the atoms. Most metals' empty p shells aren't projected on, so their neighbours' counts and shares take in part of that weight.", "These states are calculated without spin–orbit coupling, which would split Hf 5d."], "values": {"filled_shells": {"Hf 5d": {"electrons_per_atom": 2.7, "centre_eV": null, "lower_mark_eV": null, "upper_mark_eV": -1.5}, "Zr 4d": {"electrons_per_atom": 2.7, "centre_eV": null, "lower_mark_eV": null, "upper_mark_eV": -1.5}, "C 2p": {"electrons_per_atom": 3.3, "centre_eV": -2.74, "lower_mark_eV": -4.6, "upper_mark_eV": -1.2}}, "states_at_the_fermi_level_per_eV_per_atom": 0.12, "mean_states_per_eV_per_atom_in_ranges_from_the_fermi_level": {"−1.5 to 0 eV": 0.24, "−0.3 to 0 eV": 0.11, "0 to 0.3 eV": 0.12, "0 to 1.5 eV": 0.16}, "shares_at_the_fermi_level_percent": {"C 2p": 64, "Hf 5d": 20, "Zr 4d": 12, "the rest": 4}, "states_at_the_fermi_level_per_eV_per_atom_of_its_element": {"Hf 5d": 0.071, "Zr 4d": 0.085, "C 2p": 0.15}}, "structure": {"cell": {"a": 6.596, "b": 4.665, "c": 9.894}, "sites": [["Hf", "4c", 0.1246, 0.25, 0.0834], ["Hf", "4c", 0.125, 0.25, 0.7499], ["Zr", "4c", 0.1254, 0.25, 0.4168], ["C", "4c", 0.3732, 0.25, 0.9158], ["C", "4c", 0.375, 0.25, 0.2498], ["C", "4c", 0.3768, 0.25, 0.5844]], "relaxed_in": "r²SCAN", "starting_structure": "a calculated one from the Alexandria database"}, "ground_state": {"method": "r²SCAN", "program": "our DFT code", "energy_above_hull_meV_per_atom": 4, "magnetic_order": "none"}, "notes_on_the_results": {"notes": ["Part of Hf 5d lies far down, among the s bands, which pull its lower mark down to −10.2 eV, and can pull its centre too, which comes out at −3.64 eV, so neither is given as a value.", "Part of Zr 4d lies far down, among the s bands, which pull its lower mark down to −9.5 eV, and can pull its centre too, which comes out at −3.43 eV, so neither is given as a value.", "Within 1.5 eV of the Fermi level the density of states, per eV and atom and averaged over about 0.1 eV, is highest (0.46) at the lower end of that range. Within 1.5 eV of the Fermi level it is lowest (0.11) at −0.05 eV."]}, "run_times": {"this_property": ["Our DFT code, r²SCAN single point with density of states (24 atoms, 192 k-points, 980-point k-mesh for the density of states): 90 s on 16 vCPUs (AMD EPYC)."]}}